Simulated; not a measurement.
{"formula": "MnV2O6", "space_group": "P-31m", "property": "altermagnetism and spin splitting", "method": {"name": "r²SCAN+U (U = 1.7 eV on Mn and 1 eV on V)", "program": "dft", "known_error": "Its classing of a given order agreed with a second analysis for all 137 antiferromagnets in our tests, so it is as sure as the calculated order and structure."}, "notes": ["In the calculated order, spins are opposed in all of the Mn–Mn pairs at 4.51 Å and in none at 4.85 Å. The real crystal's pattern can be another.", "The remaining notes are on the crystal's structure and ground state.", "In our tests on oxides of divalent Mn or Ni, the gap in r²SCAN with a U was mostly too narrow, by up to 1.8 eV.", "r²SCAN+U can choose the wrong magnetic order, or give one to a crystal that really has none."], "caution": "The crystal's structure or ground state is in some doubt; see the notes after the results.", "values": {"is_altermagnet": false, "largest_spin_moment_within_a_sphere_μB": 4.06}, "structure": {"cell": {"a": 4.855, "c": 4.514}, "sites": [["Mn", "1a", 0, 0, 0], ["V", "2d", "1/3", "2/3", 0.5], ["O", "6k", 0.358, 0, 0.2726]], "relaxed_in": "r²SCAN+U (U = 1.7 eV on Mn and 1 eV on V)", "starting_structure": "a calculated one from the Open Quantum Materials Database"}, "ground_state": {"method": "r²SCAN+U", "program": "dft", "energy_above_hull_meV_per_atom": 75, "magnetic_order": "antiferromagnetic"}, "notes_on_the_results": {"notes": ["It isn't an altermagnet, since a translation takes one spin's atoms to the other's, which makes the two spins' bands the same at every k-point. None of the orders that were searched is one.", "The remaining notes are on the crystal's structure and ground state.", "The crystal lies 75 meV per atom above another structure of this formula, a measured one (COD 2002874) in space group C2/m."]}}